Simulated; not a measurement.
{"material": "V₃Ir on Ge(111)", "family": "metallic compounds on silicon and germanium", "design": {"semiconductor": "Ge", "face": "(111)", "contact": "V3Ir"}, "name": "V₃Ir on Ge(111)", "semiconductor": "Ge", "semiconductor_face": "(111)", "contact": "V3Ir", "contact_structure": "relaxed from COD 1523683", "contact_space_group": "Pm-3n", "spin": "none, so any magnetic order is left out", "terminating_element": null, "segregated_element": null, "method": "Periodic cells of alternating semiconductor and contact, each with two interfaces and its own orientation of the contact, which takes the strain. The learned potential PET-MAD chose each cell's endings and arrangement. Our DFT code then relaxed all but the semiconductor's middle in r²SCAN (PAW, 480 eV). A barrier joins r²SCAN's Fermi level to the bulk's HSE06 band edges through the electrostatic potential in that middle, with spin–orbit coupling in the valence edge. It and the interface energy are means of the cell's two interfaces. The interface energy is against the bulk semiconductor and the strained contact, whose strain energy is the learned potential's, at the chemical potentials given, which are in the middle of any range that is left free, and against the pure element for any added atoms. That with no reservoir has each cell at the potentials that favour it least, of those that the two crystals allow. A relaxation has settled once its forces are under 0.12 eV/Å and the next step promises under 0.03 eV, or once they are under 0.35 eV/Å and two steps have gained under 0.03 eV.", "check_against_measurements": {"summary": "This method failed its comparison with measurements on such contacts. Against published barriers of 12 compound contacts on Si and Ge, half of them sputtered nitrides and most with one reading, it was 0.30 eV off (root mean square). The difference between two contacts was 0.36 eV off, which is worse than the 0.26 eV of predicting none, and had the right sign in only 7 of 18 pairs that differ by 0.2 eV or more. Three of the nitrides, including the worst miss, had an amorphous layer at the interface, which the calculation lacks, but it fails without them too. SiGe and interface energies are unchecked. So these values are this method's, and aren't known to be a real contact's.", "properties": {}}, "known_limit": "In the comparison with measurements, six of the seven contacts on Ge whose electron barriers were calculated under 0.35 eV measure 0.49 to 0.60 eV. So a low calculated electron barrier on Ge, or a high one for holes, is probably not a real contact's.", "notes": ["every interface is clean and at 0 K; the search lets the outer 3 to 4 Å of each crystal mix, which for a reactive metal can take up most or all of the contact, as that may be only 11 Å thick", "the search is short and can miss the lowest arrangement, and the barriers have no image lowering or band bending", "the k-mesh is shifted to leave out the zone's centre, so states at a band's very edge aren't sampled; a negative barrier means that the Fermi level lies in the band, and its size is rough", "VASP supplied the band edges' small steps from the k-mesh to the true extrema, and the spin–orbit shift"], "caution": "Some of these results are doubtful; see the notes after them.", "electron_barrier_eV": 0.59, "hole_barrier_eV": 0.07, "hse06_band_gap_eV": 0.65, "interface_energy_J_per_m2": 1.0, "interface_energy_with_no_reservoir_J_per_m2": 1.17, "values_are": "means over the cells", "cells_without_a_result": 0, "barrier_standard_error_eV": 0.1, "barrier_standard_error_is": "from the 0.14 eV by which such a contact's cells usually scatter", "chemical_potentials_against_the_elements_eV": {"Ge": 0.0, "V": -0.38, "Ir": -1.13}, "cells": [{"contact_face": "(111)", "contact_strains_percent": [3.4, 3.4], "area_angstrom2": 41.8, "formula": "Ge43Ir11V30", "electron_barrier_eV": 0.51, "hole_barrier_eV": 0.14, "interface_energy_J_per_m2": 0.89, "depth_of_the_deepest_atom_whose_bonding_differs_from_the_bulks_angstrom": 4.0, "k_mesh": [4, 4, 1], "largest_force_eV_per_angstrom": 0.073, "relaxation_settled": true, "thickest_mixed_layer_angstrom": 0.0, "contact_atoms": 41, "contact_atoms_over_3.6_angstrom_from_the_semiconductors": 25, "structure_from_the_learned_potential": {"lattice_angstrom": [[0.0, 6.951, 0.0], [-6.02, -3.476, 0.0], [-0.008, -2.307, 36.867]], "species": ["Ir", "V", "V", "V", "Ir", "V", "V", "V", "Ir", "Ge", "Ge", "Ge", "Ge", "Ge", "Ge", "Ge", "Ge", "Ge", "Ge", "Ge", "Ge", "Ge", "Ge", "Ge", "Ge", "Ge", "Ge", "Ge", "Ge", "Ge", "Ge", "Ge", "Ge", "Ge", "Ge", "Ge", "Ge", "Ge", "Ge", "Ge", "Ge", "Ge", "Ge", "Ge", "Ge", "Ge", "Ge", "Ge", "Ge", "Ge", "Ge", "Ge", "Ir", "V", "V", "V", "Ir", "V", "V", "V", "Ir", "V", "V", "V", "Ir", "V", "V", "V", "Ir", "V", "V", "V", "Ir", "V", "V", "V", "Ir", "V", "V", "V", "Ir", "V", "V", "V"], "cartesian_positions_angstrom": [[-6.015, 1.158, -14.565], [-0.482, 0.257, -13.909], [-3.542, 0.297, -13.91], [-1.978, 2.924, -13.908], [-4.011, 4.633, -12.947], [-1.523, 5.514, -12.599], [-6.015, -0.602, -12.598], [-4.492, 2.037, -12.596], [-2.003, 1.158, -12.073], [-3.799, -0.319, -11.196], [-5.846, -3.131, -11.194], [-2.386, 3.447, -11.196], [-6.018, 1.16, -10.77], [-3.954, -0.07, -8.664], [-5.979, -3.389, -8.663], [-2.088, 3.463, -8.664], [-6.014, 1.161, -7.914], [-2.003, 1.158, -7.806], [-4.006, 4.635, -7.733], [-2.007, 1.158, -5.325], [-4.013, -2.317, -5.325], [0.0, 4.634, -5.325], [0.0, 2.317, -4.506], [-2.007, 5.793, -4.506], [-4.013, 2.317, -4.506], [0.0, 2.317, -2.048], [-2.007, -1.158, -2.048], [-4.013, 2.317, -2.048], [-4.013, 0.0, -1.229], [0.0, 6.951, -1.229], [-2.007, 3.476, -1.229], [-4.013, 0.0, 1.229], [0.0, 0.0, 1.229], [-2.007, 3.476, 1.229], [-2.007, 1.158, 2.048], [-4.013, 4.634, 2.048], [0.0, 4.634, 2.048], [-2.007, 1.158, 4.506], [-4.013, -2.317, 4.506], [0.0, 4.634, 4.506], [0.0, 2.317, 5.325], [-2.007, 5.793, 5.325], [-4.013, 2.317, 5.325], [-2.011, 5.794, 7.737], [-4.019, 2.319, 7.812], [-6.025, -1.156, 7.838], [-0.04, 6.917, 8.617], [-2.028, 3.525, 8.618], [-3.969, -0.01, 8.617], [-3.719, -0.033, 11.072], [-0.184, 6.714, 11.073], [-2.128, 3.761, 11.074], [-4.014, 2.323, 11.851], [-6.0, 0.628, 12.372], [-4.495, -2.061, 12.375], [-1.556, 1.449, 12.375], [-2.013, -1.151, 12.744], [-5.531, 3.222, 13.71], [-4.038, 0.564, 13.711], [-2.482, 3.185, 13.711], [-6.023, -1.152, 14.307], [-0.531, 4.962, 14.944], [-3.476, -2.012, 14.943], [-2.022, 0.549, 14.946], [-4.017, 2.324, 15.663], [-1.501, 3.178, 16.322], [-4.536, -0.28, 16.32], [-6.011, -2.874, 16.321], [-2.01, -1.151, 16.988], [-2.517, 1.452, 17.655], [-5.523, 1.465, 17.656], [-4.008, 4.059, 17.658], [-6.023, -1.15, 18.327], [-3.51, -0.277, 18.996], [-0.504, -0.285, 18.998], [-2.014, 4.065, 18.998], [-4.016, 2.326, 19.666], [-4.516, -2.003, 20.328], [-1.496, 1.449, 20.327], [-6.035, 0.582, 20.329], [-2.01, -1.149, 20.996], [-5.492, 3.168, 21.713], [-2.551, 3.188, 21.712], [-4.004, 0.628, 21.712]]}, "structure_relaxed_in_r2scan": {"lattice_angstrom": [[0.0, 6.951, 0.0], [-6.02, -3.476, 0.0], [-0.001, -2.321, 36.79]], "species": ["Ir", "V", "V", "V", "Ir", "V", "V", "V", "Ir", "Ge", "Ge", "Ge", "Ge", "Ge", "Ge", "Ge", "Ge", "Ge", "Ge", "Ge", "Ge", "Ge", "Ge", "Ge", "Ge", "Ge", "Ge", "Ge", "Ge", "Ge", "Ge", "Ge", "Ge", "Ge", "Ge", "Ge", "Ge", "Ge", "Ge", "Ge", "Ge", "Ge", "Ge", "Ge", "Ge", "Ge", "Ge", "Ge", "Ge", "Ge", "Ge", "Ge", "Ir", "V", "V", "V", "Ir", "V", "V", "V", "Ir", "V", "V", "V", "Ir", "V", "V", "V", "Ir", "V", "V", "V", "Ir", "V", "V", "V", "Ir", "V", "V", "V", "Ir", "V", "V", "V"], "cartesian_positions_angstrom": [[-6.024, 1.174, -14.528], [-0.495, 0.281, -13.889], [-3.546, 0.309, -13.865], [-1.992, 2.931, -13.871], [-4.005, 4.635, -12.926], [-1.537, 5.532, -12.571], [-6.01, -0.612, -12.578], [-4.475, 2.051, -12.554], [-2.005, 1.153, -12.019], [-3.794, -0.314, -11.185], [-5.855, -3.119, -11.189], [-2.372, 3.443, -11.185], [-6.053, 1.159, -10.784], [-3.965, -0.075, -8.673], [-5.969, -3.404, -8.669], [-2.094, 3.466, -8.667], [-6.01, 1.148, -7.919], [-1.994, 1.146, -7.825], [-4.004, 4.631, -7.732], [-2.007, 1.158, -5.325], [-4.013, -2.317, -5.325], [0.0, 4.634, -5.325], [0.0, 2.317, -4.506], [-2.007, 5.793, -4.506], [-4.013, 2.317, -4.506], [0.0, 2.317, -2.048], [-2.007, -1.158, -2.048], [-4.013, 2.317, -2.048], [-4.013, 0.0, -1.229], [0.0, 6.951, -1.229], [-2.007, 3.476, -1.229], [-4.013, 0.0, 1.229], [0.0, 0.0, 1.229], [-2.007, 3.476, 1.229], [-2.007, 1.158, 2.048], [-4.013, 4.634, 2.048], [0.0, 4.634, 2.048], [-2.007, 1.158, 4.506], [-4.013, -2.317, 4.506], [0.0, 4.634, 4.506], [0.0, 2.317, 5.325], [-2.007, 5.793, 5.325], [-4.013, 2.317, 5.325], [-2.0, 5.8, 7.739], [-4.009, 2.323, 7.825], [-6.016, -1.149, 7.842], [-0.026, 6.928, 8.617], [-1.998, 3.527, 8.626], [-3.954, -0.019, 8.622], [-3.7, -0.019, 11.088], [-0.187, 6.701, 11.087], [-2.127, 3.765, 11.09], [-4.018, 2.333, 11.851], [-5.984, 0.633, 12.358], [-4.504, -2.066, 12.327], [-1.561, 1.452, 12.354], [-2.011, -1.152, 12.789], [-5.515, 3.215, 13.704], [-4.027, 0.559, 13.688], [-2.479, 3.19, 13.693], [-6.016, -1.154, 14.286], [-0.525, 4.937, 14.918], [-3.494, -2.019, 14.914], [-1.998, 0.562, 14.922], [-4.011, 2.315, 15.648], [-1.506, 3.176, 16.29], [-4.522, -0.273, 16.299], [-6.008, -2.887, 16.291], [-2.003, -1.155, 16.968], [-2.508, 1.441, 17.64], [-5.526, 1.459, 17.623], [-4.008, 4.073, 17.639], [-6.019, -1.151, 18.307], [-3.517, -0.277, 18.957], [-0.497, -0.28, 18.976], [-2.008, 4.052, 18.961], [-4.018, 2.325, 19.632], [-4.506, -2.002, 20.304], [-1.504, 1.434, 20.298], [-6.034, 0.593, 20.296], [-2.012, -1.147, 20.965], [-5.488, 3.193, 21.684], [-2.526, 3.179, 21.667], [-4.033, 0.599, 21.68]]}}, {"contact_face": "(100)", "contact_strains_percent": [3.4, -0.5], "area_angstrom2": 69.7, "formula": "Ge73Ir18V57", "electron_barrier_eV": 0.66, "hole_barrier_eV": -0.01, "interface_energy_J_per_m2": 1.11, "k_mesh": [4, 4, 1], "largest_force_eV_per_angstrom": 0.068, "relaxation_settled": true, "thickest_mixed_layer_angstrom": 1.2, "contact_atoms": 75, "contact_atoms_over_3.6_angstrom_from_the_semiconductors": 47, "structure_from_the_learned_potential": {"lattice_angstrom": [[0.0, 6.951, 0.0], [-10.033, -3.476, 0.0], [-2.439, 2.669, 38.277]], "species": ["V", "V", "V", "Ir", "V", "V", "V", "Ir", "V", "V", "V", "Ge", "V", "V", "V", "Ge", "Ge", "Ge", "Ge", "Ge", "Ge", "Ge", "Ge", "Ge", "Ge", "Ge", "Ge", "Ge", "Ge", "Ge", "Ge", "Ge", "Ge", "Ge", "Ge", "Ge", "Ge", "Ge", "Ge", "Ge", "Ge", "Ge", "Ge", "Ge", "Ge", "Ge", "Ge", "Ge", "Ge", "Ge", "Ge", "Ge", "Ge", "Ge", "Ge", "Ge", "Ge", "Ge", "Ge", "Ge", "Ge", "Ge", "Ge", "Ge", "Ge", "Ge", "Ge", "Ge", "Ge", "Ge", "Ge", "Ge", "Ge", "Ge", "Ge", "Ge", "Ge", "Ge", "Ge", "Ge", "Ge", "Ge", "Ge", "Ge", "Ge", "Ir", "Ge", "Ge", "V", "V", "V", "V", "V", "V", "Ir", "V", "V", "V", "Ir", "Ir", "V", "V", "V", "V", "V", "V", "Ir", "Ir", "Ir", "V", "V", "V", "V", "V", "V", "Ir", "Ir", "Ir", "V", "V", "V", "V", "V", "V", "V", "V", "V", "V", "V", "V", "Ir", "Ir", "Ir", "V", "V", "V", "V", "V", "V", "Ir", "Ir", "Ir", "V", "V", "V", "V", "V", "V"], "cartesian_positions_angstrom": [[-1.651, 6.041, -14.328], [-5.045, 2.505, -14.316], [-8.309, -0.877, -14.267], [-3.338, 4.273, -13.336], [-4.18, -0.025, -13.249], [-9.173, 1.675, -13.229], [-5.918, -1.759, -13.207], [-10.025, -2.598, -13.164], [-0.814, 3.416, -13.217], [-7.456, 3.389, -13.147], [-2.459, 1.67, -13.167], [-6.683, 0.809, -13.081], [-4.922, 2.579, -12.077], [-1.702, 6.02, -12.076], [-8.315, -0.969, -11.847], [-4.228, 5.266, -11.173], [-9.302, 3.383, -11.038], [-2.372, 3.371, -11.042], [-3.439, 0.769, -10.932], [-9.956, 0.811, -10.969], [-6.615, 4.194, -10.87], [-8.0, -0.125, -9.043], [-9.934, 3.43, -8.604], [-3.996, 0.08, -8.599], [-6.086, 3.508, -8.55], [-2.014, 3.444, -8.565], [-9.923, 1.066, -7.858], [-6.11, 1.126, -7.858], [-4.025, 4.657, -7.796], [-1.941, 1.129, -7.765], [-8.048, -2.247, -7.728], [-8.027, -2.317, -5.325], [-4.013, 4.634, -5.325], [-6.02, 1.158, -5.325], [0.0, 4.634, -5.325], [-2.007, 1.158, -5.325], [-6.02, -1.158, -4.506], [-2.007, 5.793, -4.506], [-4.013, 2.317, -4.506], [-8.027, 2.317, -4.506], [0.0, 2.317, -4.506], [-6.02, -1.158, -2.048], [-2.007, 5.793, -2.048], [-4.013, 2.317, -2.048], [-8.027, 2.317, -2.048], [0.0, 2.317, -2.048], [-4.013, 0.0, -1.229], [0.0, 6.951, -1.229], [-2.007, 3.476, -1.229], [-6.02, 3.476, -1.229], [-8.027, 0.0, -1.229], [-4.013, 0.0, 1.229], [0.0, 6.951, 1.229], [-2.007, 3.476, 1.229], [-6.02, 3.476, 1.229], [-8.027, 0.0, 1.229], [-2.007, 1.158, 2.048], [-8.027, -2.317, 2.048], [0.0, 4.634, 2.048], [-4.013, 4.634, 2.048], [-6.02, 1.158, 2.048], [-2.007, 1.158, 4.506], [-8.027, -2.317, 4.506], [0.0, 4.634, 4.506], [-4.013, 4.634, 4.506], [-6.02, 1.158, 4.506], [0.0, 2.317, 5.325], [-6.02, -1.158, 5.325], [-8.027, 2.317, 5.325], [-2.007, 5.793, 5.325], [-4.013, 2.317, 5.325], [-8.004, 2.348, 7.696], [-10.003, -1.09, 7.805], [-4.053, 2.26, 7.816], [-2.013, 5.832, 7.81], [-6.057, -1.117, 7.857], [-2.057, 3.475, 8.556], [-9.961, -3.429, 8.558], [-6.049, 3.468, 8.625], [-8.059, 0.153, 8.748], [-4.033, -0.049, 8.871], [-9.242, 3.347, 10.939], [-2.446, 3.407, 10.99], [-5.817, -0.01, 11.034], [-6.539, 2.782, 11.014], [-8.214, 0.83, 11.128], [-3.187, -0.959, 11.205], [-10.013, -0.918, 11.278], [-7.509, -1.721, 12.133], [-0.717, 5.144, 12.191], [-4.101, 1.741, 12.187], [-8.282, 2.611, 13.283], [-4.972, -0.884, 13.279], [-9.954, -2.655, 13.309], [-5.773, 3.498, 13.28], [-3.279, 4.319, 13.305], [-6.617, 0.895, 13.329], [-1.617, 2.612, 13.352], [-2.397, 0.038, 13.32], [-9.124, -0.005, 13.471], [-4.113, 1.741, 14.43], [-7.457, -1.732, 14.442], [-0.767, 5.214, 14.465], [-4.94, 4.353, 15.643], [-1.592, 0.875, 15.682], [-8.272, 0.89, 15.692], [-5.775, 0.004, 15.656], [-2.436, 3.484, 15.669], [-9.124, 3.48, 15.664], [-3.266, -0.849, 15.621], [-9.981, -0.89, 15.728], [-6.606, 2.636, 15.631], [-7.447, -1.734, 16.835], [-4.105, 1.748, 16.826], [-0.762, 5.224, 16.843], [-5.775, 3.485, 18.014], [-2.434, 0.007, 18.023], [-9.12, 0.011, 18.043], [-4.933, -0.86, 18.012], [-1.597, 2.613, 18.045], [-8.28, 2.619, 18.03], [-6.613, 0.885, 18.02], [-3.273, 4.357, 18.018], [-9.96, -2.605, 18.05], [-7.448, -1.726, 19.202], [-4.103, 1.747, 19.201], [-0.76, 5.223, 19.224], [-4.935, 4.355, 20.367], [-1.588, 0.888, 20.4], [-8.28, 0.885, 20.386], [-5.775, 0.01, 20.37], [-2.431, 3.486, 20.389], [-9.121, 3.488, 20.402], [-3.27, -0.858, 20.37], [-9.962, -0.859, 20.403], [-6.617, 2.619, 20.382], [-7.452, -1.732, 21.564], [-4.101, 1.75, 21.567], [-0.756, 5.23, 21.588], [-5.76, 3.491, 22.729], [-2.435, 0.016, 22.729], [-9.126, 0.009, 22.752], [-4.924, -0.886, 22.709], [-1.6, 2.658, 22.79], [-8.29, 2.616, 22.772], [-6.621, 0.863, 22.731], [-3.259, 4.363, 22.737], [-9.96, -2.594, 22.789]]}, "structure_relaxed_in_r2scan": {"lattice_angstrom": [[0.0, 6.951, 0.0], [-10.033, -3.476, 0.0], [-2.443, 2.692, 38.248]], "species": ["V", "V", "V", "Ir", "V", "V", "V", "Ir", "V", "V", "V", "Ge", "V", "V", "V", "Ge", "Ge", "Ge", "Ge", "Ge", "Ge", "Ge", "Ge", "Ge", "Ge", "Ge", "Ge", "Ge", "Ge", "Ge", "Ge", "Ge", "Ge", "Ge", "Ge", "Ge", "Ge", "Ge", "Ge", "Ge", "Ge", "Ge", "Ge", "Ge", "Ge", "Ge", "Ge", "Ge", "Ge", "Ge", "Ge", "Ge", "Ge", "Ge", "Ge", "Ge", "Ge", "Ge", "Ge", "Ge", "Ge", "Ge", "Ge", "Ge", "Ge", "Ge", "Ge", "Ge", "Ge", "Ge", "Ge", "Ge", "Ge", "Ge", "Ge", "Ge", "Ge", "Ge", "Ge", "Ge", "Ge", "Ge", "Ge", "Ge", "Ge", "Ir", "Ge", "Ge", "V", "V", "V", "V", "V", "V", "Ir", "V", "V", "V", "Ir", "Ir", "V", "V", "V", "V", "V", "V", "Ir", "Ir", "Ir", "V", "V", "V", "V", "V", "V", "Ir", "Ir", "Ir", "V", "V", "V", "V", "V", "V", "V", "V", "V", "V", "V", "V", "Ir", "Ir", "Ir", "V", "V", "V", "V", "V", "V", "Ir", "Ir", "Ir", "V", "V", "V", "V", "V", "V"], "cartesian_positions_angstrom": [[-1.641, 6.018, -14.3], [-5.02, 2.474, -14.304], [-8.3, -0.909, -14.268], [-3.311, 4.233, -13.32], [-4.184, -0.072, -13.221], [-9.129, 1.655, -13.249], [-5.901, -1.768, -13.154], [-10.005, -2.641, -13.177], [-0.814, 3.361, -13.201], [-7.461, 3.336, -13.141], [-2.436, 1.669, -13.123], [-6.665, 0.784, -13.06], [-4.939, 2.546, -12.038], [-1.684, 5.996, -12.043], [-8.323, -1.015, -11.87], [-4.199, 5.216, -11.171], [-9.26, 3.366, -11.043], [-2.336, 3.333, -11.02], [-3.404, 0.726, -10.923], [-9.912, 0.821, -11.024], [-6.644, 4.233, -10.87], [-8.072, -0.09, -8.993], [-9.948, 3.448, -8.596], [-3.998, 0.109, -8.575], [-6.091, 3.531, -8.567], [-2.03, 3.479, -8.535], [-9.958, 1.1, -7.818], [-6.133, 1.14, -7.88], [-4.041, 4.678, -7.799], [-1.943, 1.149, -7.764], [-8.051, -2.239, -7.731], [-8.027, -2.317, -5.325], [-4.013, 4.634, -5.325], [-6.02, 1.158, -5.325], [0.0, 4.634, -5.325], [-2.007, 1.158, -5.325], [-6.02, -1.158, -4.506], [-2.007, 5.793, -4.506], [-4.013, 2.317, -4.506], [-8.027, 2.317, -4.506], [0.0, 2.317, -4.506], [-6.02, -1.158, -2.048], [-2.007, 5.793, -2.048], [-4.013, 2.317, -2.048], [-8.027, 2.317, -2.048], [0.0, 2.317, -2.048], [-4.013, 0.0, -1.229], [0.0, 6.951, -1.229], [-2.007, 3.476, -1.229], [-6.02, 3.476, -1.229], [-8.027, 0.0, -1.229], [-4.013, 0.0, 1.229], [0.0, 6.951, 1.229], [-2.007, 3.476, 1.229], [-6.02, 3.476, 1.229], [-8.027, 0.0, 1.229], [-2.007, 1.158, 2.048], [-8.027, -2.317, 2.048], [0.0, 4.634, 2.048], [-4.013, 4.634, 2.048], [-6.02, 1.158, 2.048], [-2.007, 1.158, 4.506], [-8.027, -2.317, 4.506], [0.0, 4.634, 4.506], [-4.013, 4.634, 4.506], [-6.02, 1.158, 4.506], [0.0, 2.317, 5.325], [-6.02, -1.158, 5.325], [-8.027, 2.317, 5.325], [-2.007, 5.793, 5.325], [-4.013, 2.317, 5.325], [-8.014, 2.357, 7.699], [-10.001, -1.081, 7.8], [-4.051, 2.284, 7.813], [-2.003, 5.84, 7.812], [-6.074, -1.118, 7.852], [-2.053, 3.484, 8.539], [-9.961, -3.418, 8.578], [-6.05, 3.473, 8.624], [-8.058, 0.148, 8.71], [-4.029, -0.035, 8.821], [-9.191, 3.292, 10.933], [-2.438, 3.4, 10.986], [-5.807, 0.04, 11.072], [-6.523, 2.834, 11.006], [-8.169, 0.821, 11.112], [-3.221, -0.975, 11.21], [-9.961, -0.872, 11.295], [-7.487, -1.733, 12.157], [-0.731, 5.144, 12.205], [-4.101, 1.748, 12.202], [-8.272, 2.578, 13.296], [-4.976, -0.917, 13.249], [-9.952, -2.648, 13.288], [-5.772, 3.466, 13.313], [-3.298, 4.311, 13.283], [-6.644, 0.887, 13.381], [-1.596, 2.577, 13.324], [-2.402, 0.028, 13.32], [-9.112, -0.013, 13.484], [-4.098, 1.734, 14.451], [-7.445, -1.744, 14.444], [-0.749, 5.219, 14.467], [-4.924, 4.356, 15.633], [-1.585, 0.883, 15.667], [-8.268, 0.883, 15.704], [-5.761, -0.005, 15.668], [-2.436, 3.485, 15.654], [-9.113, 3.48, 15.662], [-3.255, -0.86, 15.606], [-9.97, -0.883, 15.708], [-6.607, 2.62, 15.648], [-7.434, -1.733, 16.843], [-4.102, 1.74, 16.844], [-0.758, 5.215, 16.842], [-5.765, 3.483, 18.01], [-2.418, 0.006, 18.01], [-9.113, 0.007, 18.044], [-4.919, -0.867, 18.01], [-1.587, 2.611, 18.025], [-8.269, 2.614, 18.035], [-6.602, 0.885, 18.018], [-3.264, 4.365, 18.011], [-9.944, -2.602, 18.034], [-7.436, -1.73, 19.207], [-4.09, 1.741, 19.192], [-0.751, 5.222, 19.211], [-4.923, 4.353, 20.37], [-1.578, 0.885, 20.379], [-8.273, 0.882, 20.393], [-5.766, 0.008, 20.363], [-2.418, 3.488, 20.375], [-9.107, 3.48, 20.395], [-3.261, -0.866, 20.37], [-9.95, -0.867, 20.394], [-6.603, 2.608, 20.386], [-7.447, -1.732, 21.55], [-4.085, 1.748, 21.55], [-0.747, 5.23, 21.569], [-5.747, 3.478, 22.73], [-2.428, 0.013, 22.714], [-9.118, 0.01, 22.746], [-4.924, -0.888, 22.707], [-1.578, 2.649, 22.755], [-8.262, 2.596, 22.763], [-6.616, 0.839, 22.734], [-3.244, 4.366, 22.732], [-9.963, -2.573, 22.776]]}}], "notes_on_the_results": {"notes": ["at hole barriers under 0.02 eV the Fermi level is inside r²SCAN's own valence band, whose holes may hold the barrier up", "the search could add or remove atoms at the chemical potentials given, as if from a reservoir, and the interface energy includes what that gained; had the two crystals been their only source, with pure elements left over, the same cells would give 1.17 J/m², or less if those elements reacted in turn"]}, "run_times": ["structure search with the learned potential PET-MAD, 2 runs (84 to 148 atoms): 445 to 863 s each on 16 vCPUs (AMD EPYC).", "r²SCAN relaxation in our DFT code, 2 runs (84 to 148 atoms): 81 to 225 s each on 16 vCPUs (AMD EPYC, Intel Xeon).", "r²SCAN single point in our DFT code (84 atoms): 256 s on 16 vCPUs (AMD EPYC).", "r²SCAN single point in our DFT code (148 atoms): 140 s on 60 vCPUs (AMD EPYC)."]}